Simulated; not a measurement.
{"material": "amorphous SiO₂/largely crystalline HfO₂ with an oxide layer of 50% Be and 50% La, at 3.6×10¹⁴ cations/cm²", "family": "thinner and thicker dipole layers between amorphous silica and largely crystalline hafnia", "design": {"dopant": "La", "codopant": "Be", "share": 50, "cations": 4}, "added_cations_1e14_per_cm2": {"Be": 1.81, "La": 1.81}, "method": "Learned potentials made this structure. NEP89 quenched the two films, and PET-MAD relaxed them, and then, with every mass set to 25 u, melted the middle of the stack at 5000 K, held it at 3200 K for 4.5 ps, cooled it to 1400 K in 9 ps and then to 100 K, and relaxed it. r²SCAN at 500 eV (PAW, Γ point, dipole correction) then relaxed it for up to 12 steps, towards 0.12 eV/Å. Atoms tagged 0 stayed where the potentials put them, and those tagged 2 moved as one body. The undoped stacks' and crystalline oxides' values were calculated beforehand in the DFT code, with the same PAW files. A threshold shift is the vacuum step of a blank, which is the same stack with a layer of HfO₂, less this stack's. The blank's layer has as many cations as this one. What HSE06 adds to the blank is taken from a blank with eight. No cell was tested for whether bonds still join the silica to the hafnia.", "check_against_measurements": "At this dose the method failed its check. With La, Al and Y, mean shifts from the blank were 0.165 V off, where predicting no shift gives 0.166, though the three came out in the measured order. From the stack with no layer, which wasn't the check's zero, they were 0.05 V off. The measured values were interpolated or scaled from other doses, and the other elements and quantities are unchecked at this one. No measured shift was compared for Be. Measured with La alone, in other stacks: −55 mV for each 10¹⁴/cm² (Suarez-Segovia et al., IEEE Electron Device Letters), and −0.35 V from a cap of unknown dose (Sato et al., VLSI Symposium 2008).", "limits": "There is no silicon channel, gate metal or fixed charge, and the layer was put at the interface by hand. The potentials have no explicit long-range electrostatics. PET-MAD's energies favour large dipoles more than r²SCAN's do, so it probably exaggerates differences between layers. The slab's free faces can set its gap. The melt's height is fixed by an assumed volume for each oxide, which the added thickness mostly repeats.", "note": "This is one small glass. Its step scatters from glass to glass by 0.6 to 1.2 V, depending on the layer, so only the mean of many is a prediction. A state's shares are as the DFT code divides it among the atoms, and another division would give other shares.", "zero_of_the_shifts": "The blank only adds HfO₂ to HfO₂, which should shift nothing, yet its vacuum step lies 0.21 ± 0.05 V from that of the stack with no layer, for an unknown cause. So the zero of these shifts is unsure by about that much, and those from the blank were mostly more negative than the measured ones.", "threshold_shift_of_all_cells_V": {"mean": -0.301, "standard_error": 0.077, "cells": 127, "mean_from_the_stack_with_no_layer": -0.089}, "r2SCAN": {"vacuum_step_hafnia_less_silica_eV": -1.165, "slab_gap_eV": 4.318, "highest_filled_state_shares": {"O": 0.95, "Si": 0.0, "Hf": 0.05, "Be": 0.0, "La": 0.0}, "lowest_empty_state_shares": {"O": 0.35, "Si": 0.0, "Hf": 0.55, "Be": 0.0, "La": 0.1}, "threshold_shift_V": -0.673, "largest_force_left_eV_per_angstrom": 0.343, "dopants": {"Be": {"effective_coordination_number": 3.4, "oxygen_bond_angstrom": 1.585, "share_of_its_oxygens_on_Si": 0.14, "share_of_its_oxygens_on_Hf": 1.0}, "La": {"effective_coordination_number": 4.63, "oxygen_bond_angstrom": 2.416, "share_of_its_oxygens_on_Si": 0.3, "share_of_its_oxygens_on_Hf": 0.8}}, "Si_O_Si_bridges": 42, "oxygens_on_one_Si": 12, "O_O_bonds": 0}, "structure_from_the_learned_potentials": {"cell_angstrom": [10.5, 10.5, 27.0], "elements": "O Si Si O O Si Si O O Si O O O O O O Si Si O O O O O Si O O O O O Si O O Si Si Si O O O O O Si O Si O O Si O Si O O O O O O Si Si Si O Si O Si O O O O O Si Si Si O O O O O O O Hf O O Hf Hf O Hf O Hf O O Hf O O O Hf O O Hf O Hf O O Hf O O O O Hf O O O Hf Hf O O O Hf O Hf O Hf O O O Hf O Hf O Hf O O O Hf O O Hf O O Hf O Hf O O O Hf O O O O Be La O Be La O O", "tags": "011101101001001000001100111100000101100011010011010001100011010011011000122121121211212112122221111211222212211222212111211221121211122122112122111111111", "positions_angstrom": [[3.617, 1.126, 7.142], [1.439, 1.622, 10.574], [0.558, 9.732, 12.21], [1.516, 0.295, 11.499], [2.63, 7.328, 5.316], [9.894, 2.482, 15.742], [1.102, 0.045, 14.922], [6.095, 4.151, 5.553], [9.222, 1.994, 17.19], [1.507, 3.139, 5.938], [9.418, 0.23, 5.77], [2.016, 8.199, 9.811], [2.141, 4.634, 5.7], [0.182, 6.115, 5.762], [8.0, 0.965, 9.916], [10.441, 2.784, 5.606], [6.279, 2.517, 5.743], [1.749, 6.162, 6.092], [7.219, 9.412, 6.621], [8.988, 1.961, 7.692], [5.778, 0.498, 11.21], [9.628, 9.487, 11.463], [2.459, 2.173, 5.042], [8.832, 9.543, 6.722], [7.369, 2.414, 12.108], [4.812, 8.528, 10.834], [5.806, 6.149, 10.414], [2.698, 6.156, 11.561], [9.32, 8.074, 6.326], [2.61, 7.685, 8.411], [4.846, 8.746, 6.083], [6.202, 2.205, 7.342], [6.778, 5.261, 6.543], [8.616, 8.309, 11.917], [9.443, 6.507, 6.698], [0.082, 1.422, 9.707], [4.341, 2.303, 15.404], [1.699, 2.822, 7.533], [9.465, 6.393, 8.329], [7.808, 2.2, 5.291], [1.622, 7.253, 11.07], [5.853, 3.875, 13.834], [3.26, 8.761, 5.859], [0.353, 6.381, 10.588], [5.09, 1.649, 5.026], [9.194, 1.832, 6.068], [2.74, 1.611, 9.598], [5.581, 9.52, 11.825], [9.324, 9.931, 8.221], [9.174, 2.185, 14.377], [3.969, 6.852, 8.725], [2.619, 8.9, 7.337], [6.53, 4.688, 8.043], [1.296, 8.286, 12.286], [6.847, 1.655, 10.785], [3.077, 2.262, 8.169], [6.088, 8.315, 6.989], [6.265, 6.781, 6.498], [9.394, 6.123, 9.926], [1.579, 2.946, 11.498], [3.602, 1.123, 5.512], [6.104, 2.852, 9.939], [8.343, 5.433, 6.199], [1.749, 6.509, 7.699], [9.081, 7.601, 13.3], [8.78, 4.744, 10.392], [5.746, 3.326, 8.42], [9.265, 0.93, 8.911], [5.182, 7.4, 9.686], [5.972, 8.356, 8.621], [3.092, 10.142, 5.009], [4.138, 3.494, 8.27], [7.113, 8.925, 12.285], [0.12, 7.648, 19.968], [0.169, 9.399, 21.922], [6.191, 6.58, 13.784], [1.535, 9.398, 20.448], [0.489, 5.242, 13.305], [9.481, 9.529, 18.059], [6.783, 2.391, 20.466], [0.976, 7.765, 17.328], [5.372, 0.646, 19.978], [6.703, 5.277, 15.297], [8.0, 9.23, 15.412], [9.375, 4.142, 21.558], [8.43, 5.093, 14.294], [8.227, 9.395, 21.988], [3.103, 5.731, 16.002], [3.251, 7.424, 17.192], [7.895, 4.141, 20.179], [10.379, 4.008, 16.056], [6.783, 5.892, 20.466], [2.97, 9.396, 21.982], [8.229, 5.895, 21.988], [1.534, 2.397, 20.445], [5.052, 8.894, 15.793], [0.318, 0.407, 17.838], [2.596, 0.126, 14.421], [4.1, 0.279, 17.156], [6.787, 9.393, 20.461], [1.689, 9.467, 18.372], [8.423, 7.26, 10.706], [5.413, 2.391, 21.938], [5.368, 4.141, 19.98], [1.533, 5.898, 20.447], [2.649, 7.648, 20.164], [6.505, 9.147, 18.228], [7.898, 7.643, 20.174], [9.373, 7.644, 21.558], [6.474, 8.426, 14.431], [6.364, 0.662, 14.538], [5.369, 7.637, 19.979], [8.228, 2.391, 21.991], [9.376, 0.644, 21.556], [5.414, 5.89, 21.938], [2.067, 4.571, 12.542], [0.118, 4.146, 19.966], [4.573, 8.94, 17.728], [9.643, 7.099, 16.621], [0.144, 10.262, 13.676], [0.171, 2.397, 21.923], [4.439, 0.321, 15.085], [6.665, 2.406, 18.35], [4.116, 4.145, 21.56], [5.413, 9.394, 21.929], [7.202, 2.334, 14.153], [1.186, 5.981, 18.335], [2.652, 0.645, 20.162], [7.294, 3.326, 16.006], [4.117, 7.644, 21.56], [6.879, 6.98, 16.303], [0.698, 1.424, 15.792], [0.757, 4.104, 17.852], [2.648, 4.15, 20.164], [0.169, 5.895, 21.924], [8.106, 8.426, 17.13], [0.123, 0.651, 19.966], [4.118, 0.644, 21.558], [2.572, 4.209, 17.075], [1.374, 2.259, 18.346], [7.9, 0.644, 20.171], [9.95, 6.297, 14.579], [2.971, 2.396, 21.974], [2.971, 5.898, 21.979], [1.358, 6.664, 15.536], [4.933, 9.463, 13.305], [4.509, 3.714, 14.727], [7.038, 5.026, 11.813], [3.211, 4.575, 14.194], [7.697, 2.551, 17.286], [4.475, 2.676, 17.743], [4.896, 4.792, 16.128], [0.797, 9.502, 16.108]]}, "structure_after_r2SCAN": {"cell_angstrom": [10.5, 10.5, 27.0], "elements": "O Si Si O O Si Si O O Si O O O O O O Si Si O O O O O Si O O O O O Si O O Si Si Si O O O O O Si O Si O O Si O Si O O O O O O Si Si Si O Si O Si O O O O O Si Si Si O O O O O O O Hf O O Hf Hf O Hf O Hf O O Hf O O O Hf O O Hf O Hf O O Hf O O O O Hf O O O Hf Hf O O O Hf O Hf O Hf O O O Hf O Hf O Hf O O O Hf O O Hf O O Hf O Hf O O O Hf O O O O Be La O Be La O O", "tags": "011101101001001000001100111100000101100011010011010001100011010011011000122121121211212112122221111211222212211222212111211221121211122122112122111111111", "positions_angstrom": [[3.617, 1.126, 7.142], [1.41, 1.574, 10.574], [0.497, 9.664, 12.128], [1.498, 0.204, 11.444], [2.63, 7.328, 5.316], [9.699, 2.195, 15.698], [1.029, -0.127, 14.861], [6.095, 4.151, 5.553], [9.01, 1.517, 17.064], [1.507, 3.139, 5.938], [9.418, 0.23, 5.77], [1.951, 8.139, 9.803], [2.141, 4.634, 5.7], [0.182, 6.115, 5.762], [7.957, 0.97, 9.912], [10.441, 2.784, 5.606], [6.279, 2.517, 5.743], [1.749, 6.162, 6.092], [7.219, 9.412, 6.621], [8.988, 1.961, 7.692], [5.655, 0.523, 11.099], [9.566, 9.501, 11.357], [2.459, 2.173, 5.042], [8.832, 9.543, 6.722], [7.241, 2.34, 12.147], [4.652, 8.569, 10.732], [5.814, 6.231, 10.533], [2.63, 6.072, 11.533], [9.32, 8.074, 6.326], [2.61, 7.685, 8.411], [4.846, 8.746, 6.083], [6.202, 2.205, 7.342], [6.778, 5.261, 6.543], [8.504, 8.355, 11.763], [9.443, 6.507, 6.698], [0.046, 1.408, 9.717], [4.673, 2.163, 15.024], [1.699, 2.822, 7.533], [9.465, 6.393, 8.329], [7.808, 2.2, 5.291], [1.555, 7.165, 11.037], [5.966, 3.968, 13.829], [3.26, 8.761, 5.859], [0.299, 6.27, 10.575], [5.09, 1.649, 5.026], [9.194, 1.832, 6.068], [2.712, 1.626, 9.6], [5.434, 9.551, 11.708], [9.324, 9.931, 8.221], [8.956, 2.031, 14.318], [3.969, 6.852, 8.725], [2.619, 8.9, 7.337], [6.53, 4.688, 8.043], [1.16, 8.181, 12.253], [6.788, 1.654, 10.769], [3.077, 2.262, 8.169], [6.088, 8.315, 6.989], [6.265, 6.781, 6.498], [9.338, 6.076, 9.903], [1.504, 2.866, 11.545], [3.602, 1.123, 5.512], [6.09, 2.875, 9.936], [8.343, 5.433, 6.199], [1.749, 6.509, 7.699], [8.807, 7.672, 13.212], [8.678, 4.727, 10.403], [5.746, 3.326, 8.42], [9.232, 0.926, 8.915], [5.167, 7.404, 9.688], [5.972, 8.356, 8.621], [3.092, 10.142, 5.009], [4.138, 3.494, 8.27], [6.982, 8.943, 12.084], [0.016, 7.397, 19.863], [0.065, 9.148, 21.818], [6.161, 6.64, 14.332], [1.431, 9.146, 20.343], [0.407, 5.271, 13.317], [9.546, 9.067, 18.038], [6.68, 2.139, 20.362], [0.908, 7.575, 17.318], [5.269, 0.394, 19.873], [6.795, 5.158, 15.635], [7.896, 8.597, 15.712], [9.272, 3.89, 21.454], [8.435, 5.201, 14.456], [8.124, 9.144, 21.883], [3.062, 5.604, 15.937], [3.282, 7.285, 17.102], [7.791, 3.889, 20.075], [10.169, 3.679, 16.139], [6.68, 5.64, 20.361], [2.867, 9.144, 21.878], [8.126, 5.644, 21.883], [1.431, 2.145, 20.34], [5.088, 8.8, 15.716], [0.179, 0.142, 17.747], [2.531, 0.035, 14.402], [4.032, 0.229, 16.978], [6.683, 9.141, 20.357], [1.662, 9.288, 18.27], [8.399, 7.268, 10.597], [5.31, 2.14, 21.834], [5.264, 3.889, 19.875], [1.43, 5.646, 20.343], [2.546, 7.396, 20.059], [6.41, 8.948, 18.174], [7.794, 7.391, 20.07], [9.27, 7.392, 21.453], [6.583, 8.536, 14.296], [6.495, 0.286, 14.5], [5.266, 7.385, 19.874], [8.124, 2.139, 21.887], [9.272, 0.393, 21.452], [5.311, 5.638, 21.834], [1.957, 4.521, 12.548], [0.014, 3.895, 19.862], [4.496, 8.872, 17.599], [9.651, 6.814, 16.594], [0.07, 10.145, 13.602], [0.067, 2.145, 21.819], [4.418, 0.171, 14.946], [6.555, 2.123, 18.276], [4.013, 3.893, 21.455], [5.309, 9.142, 21.824], [6.966, 2.171, 14.177], [1.209, 5.762, 18.242], [2.548, 0.394, 20.057], [7.225, 3.119, 16.028], [4.013, 7.392, 21.455], [7.084, 6.048, 17.416], [0.555, 1.221, 15.702], [0.733, 3.881, 17.761], [2.544, 3.898, 20.059], [0.066, 5.644, 21.82], [8.031, 7.862, 17.485], [0.019, 0.399, 19.861], [4.014, 0.392, 21.454], [2.509, 3.984, 16.895], [1.235, 2.002, 18.238], [7.797, 0.392, 20.067], [9.89, 6.453, 14.531], [2.868, 2.145, 21.87], [2.867, 5.647, 21.875], [1.337, 6.548, 15.478], [4.807, 9.466, 13.183], [4.593, 3.732, 14.602], [7.064, 5.052, 11.96], [3.214, 4.484, 14.098], [7.598, 2.222, 17.234], [4.454, 2.565, 17.595], [4.847, 4.611, 16.067], [0.711, 9.29, 16.006]]}, "run_times": ["melt and quench of 2 cells with the learned potential PET-MAD, 64 runs (153 atoms): 1,815 to 4,744 s each on 4 vCPUs (AMD EPYC, Intel Xeon).", "r²SCAN relaxation, 127 runs (153 atoms): 96 to 649 s each on 16 vCPUs (AMD EPYC, Intel Xeon).", "HSE06 single point, 4 runs (153 atoms): 370 to 755 s each on 16 vCPUs (AMD EPYC, Intel Xeon)."]}